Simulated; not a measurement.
{"title": "On fluorinated monoclinic ZrO₂(-111), with 18.0 F per nm², one Zr atom takes 4 OiPr in exchange for the surface's halide", "sort": "ligand exchange", "process": "A model of a step in thermal atomic layer etching. Materials and reagents are varied systematically, so this pair needn't be a known or workable etch.", "surface": "fluorinated monoclinic ZrO₂(-111), with 18.0 F per nm². The reacting atom is one of the top Zr atoms, chosen for its bonds to F. As prepared it has 5 F and 3 O as neighbours, of which 1 F is terminal. But the starting surface here is a rebuilt form that a search found, 0.85 eV below the prepared one in r²SCAN+rVV10, in which the Zr atom has already come out onto the surface, 6.4 Å from its site, and has 6 F as neighbours. An O and an F have also traded sites 8 Å from that atom, which gives 0.2 eV of that gain.", "notation": "Each energy is that of its equation's right side less the left, so it's negative where energy is released. What isn't in square brackets is a gas. OiPr is isopropoxide.", "series": [{"series": "On fluorides and fluorinated surfaces, a metal atom takes 4 OiPr in exchange for the surface's halide", "what_changes": "the surface", "here": "fluorinated monoclinic ZrO₂(-111), with 18.0 F per nm²"}, {"series": "On fluorinated monoclinic ZrO₂(-111), with 18.0 F per nm², one Zr atom takes 4 of an anionic ligand in exchange for the surface's halide", "what_changes": "the ligand", "here": "OiPr"}, {"series": "On fluorinated monoclinic ZrO₂(-111), with 18.0 F per nm², one Zr atom takes one OiPr after another", "what_changes": "their number", "here": 4}, {"series": "On fluorides and fluorinated surfaces, a metal atom takes as many OiPr as its valence", "what_changes": "the surface", "here": "fluorinated monoclinic ZrO₂(-111), with 18.0 F per nm²"}], "method": {"slab": "The slab was cut from the bulk crystal, with 3 trilayers, of which the lowest is held. Some of the top layer's O were each exchanged for two F, at places that were sought with the learned potential PET-MAD and ranked in r²SCAN+rVV10. That layer is an oxyfluoride, with about a quarter of the F below the surface. Its back has the same ending, which is held too. For this record DFT relaxed all but the 48 held atoms of the slab's 132 (Zr₃₆O₄₈F₄₈), in a periodic cell of 11.97 by 12.18 Å at 114° (1.33 nm²) that is 30 Å high.", "dft": "Plane-wave PAW DFT in our DFT code, with a cutoff of 570 eV (around which the plane waves fade out), the Γ point alone, Gaussian smearing of 0.02 eV and a dipole correction. Each gas is one molecule in a box, at the same cutoff. Structures were converged on r²SCAN+rVV10's own forces, to 0.03 eV/Å unless a doubt says otherwise, by our optimiser, in which a learned potential only chooses the next point. Each energy is then a single point with a search for lower electronic states, magnetic ones included. The values in HSE06-D3(BJ), rev-vdW-DF2, RPBE and ωB97M-V are such single points on r²SCAN+rVV10's structures, and not those methods' own minima or saddles. RPBE has no dispersion term, so can put a state that dispersion binds, as it does a large adsorbed molecule, far too high.", "search": "Each changed surface was searched with the potential PET-MAD-S 1.6, learned from r²SCAN without spin, with D3(BJ) added, in 576 to 768 relaxations from random starts, short hot dynamics, ligands placed anew and hops of anions. Only forms in which every ligand is whole and bonded to the reacting atom, and no other metal atom has moved by over 1.6 Å, were counted. Those counts include a deeper search, from new starts and with more moves of anions, for the starting surface, the surface with 3 OiPr on its Zr atom and 3 F fewer, the surface with 4 OiPr on its Zr atom and 4 F fewer and the surface without its Zr atom and 4 F. The prepared surface stays the start unless DFT puts another form over 0.1 eV lower. For the surface with 3 OiPr on its Zr atom and 3 F fewer, DFT also relaxed a form that was found from another start, or on the matching slab of Hf. A further search began from a form of the state before that DFT had relaxed. The vacancy was also searched without the limit on moves, which found nothing over 0.1 eV below the given form. More starts were then made from these states' forms and their relatives' (with other ligands, or more or fewer, on this slab or a like one), and most were first relaxed and ranked with a second learned potential. Such a start led DFT to the given form of [the starting surface], [the surface with 3 OiPr on its Zr atom and 3 F fewer], [the surface with 4 OiPr on its Zr atom and 4 F fewer] and [the surface without its Zr atom and 4 F]. This record's counts and times leave out that ranking, and the starts that weren't kept. Molecules' shapes and spins were searched with the learned potential OrbMol-v2. DFT relaxed the lowest one or few of each, and its own lowest is given. A lower form may exist."}, "known_errors": ["This sort missed our check against the temperatures at which chlorosilanes and TiCl₄ begin to etch fluoride powders, which tests only an order. Over 17 cases, the energy of an atom's whole removal from one flat face in r²SCAN+rVV10 put 28 of 38 like pairs (74%) in the measured order, where the mark was 75% and chance gives 50%. Those cases rest on seven slabs, and no other ligand or sort of surface was tested.", "A search with twice the effort and another seed led DFT to a form of one of the changed surfaces over 0.1 eV lower in 11 of 46 repeated cases (by up to 1.33 eV). Those repeats were made without any deeper search. On halides, slabs with 1.5 to 2.1 times the atoms changed 12 cases' energies by 0.076 eV on average (2.1% of their mean size), and by at most 0.22. VASP, on the same structures and where it found the same total moments, changed 26 cases' energies by 0.035 eV on average (1.3% of their mean size), and by at most 0.18. A finer k-mesh changed 24 cases' energies by 0.007 eV on average (0.2% of their mean size), and by at most 0.08.", "With two or more ligands on the atom, one search alone can miss a far lower form. ", "Molecules and crystals passed our check of the changes between like cases, against measured or tabulated enthalpies, which include the vibrations that these energies lack. r²SCAN+rVV10's mean errors, with their shares of the enthalpies' mean size, were 0.17 eV (5%) for 19 sublimations of halides, 0.10 eV (9%) for 13 gaseous dimers and adducts, 0.31 eV (33%) for 9 gas reactions that each exchange two to four F for Cl (half of it from InF₃ alone) and 0.33 eV (35%) for 4 reactions that form gaseous acetylacetonates. In the first two groups its values mostly lie above the enthalpies. On r²SCAN+rVV10's structures the four shares were 4, 8, 50 and 52% in HSE06-D3(BJ); 11, 10, 39 and 46% in rev-vdW-DF2; 43, 42, 41 and 53% in RPBE; 4, 5, 35 and 24% in ωB97M-V.", "Energies are electronic ones, extrapolated to no smearing, with no zero-point, thermal or entropy terms and no spin–orbit coupling. They hold for this slab and coverage, and the slab's size wasn't varied for this case.", "These are differences between minima. No barrier was calculated, nor any decomposition of the ligands, and each gas is the one written molecule, though some would condense or form larger ones."], "doubts": ["Some of these results are doubtful; see the notes after them."], "values": [{"quantity": "energy to take up the last ligand from its acid", "definition": "[the surface with 3 OiPr on its Zr atom and 3 F fewer] + iPrOH → [the surface with 4 OiPr on its Zr atom and 4 F fewer] + HF", "eV": {"r²SCAN+rVV10": 0.36, "HSE06-D3(BJ)": 0.26, "rev-vdW-DF2": 0.38, "ωB97M-V": 0.22}}, {"quantity": "energy for the atom to leave with its ligands", "definition": "[the surface with 4 OiPr on its Zr atom and 4 F fewer] → [the surface without its Zr atom and 4 F] + Zr(OiPr)₄", "eV": {"r²SCAN+rVV10": 4.34, "HSE06-D3(BJ)": 4.15, "rev-vdW-DF2": 3.38, "ωB97M-V": 4.66}}, {"quantity": "energy for the atom to leave as its plain halide", "definition": "[the starting surface] → [the surface without its Zr atom and 4 F] + ZrF₄", "eV": {"r²SCAN+rVV10": 2.66, "HSE06-D3(BJ)": 2.46, "rev-vdW-DF2": 2.09, "RPBE": 0.89, "ωB97M-V": 2.71}, "agreement": "The 4 methods with dispersion agree on the sign, and span 0.62 eV, or 23% of r²SCAN+rVV10's value. RPBE, without dispersion, has the same sign as r²SCAN+rVV10."}, {"quantity": "energy of the whole removal from this site", "definition": "[the starting surface] + 4 iPrOH → [the surface without its Zr atom and 4 F] + Zr(OiPr)₄ + 4 HF", "eV": {"r²SCAN+rVV10": 4.5, "HSE06-D3(BJ)": 4.03, "rev-vdW-DF2": 3.81, "RPBE": 3.11, "ωB97M-V": 4.41}, "agreement": "The 4 methods with dispersion agree on the sign, and span 0.69 eV, or 15% of r²SCAN+rVV10's value. RPBE, without dispersion, has the same sign as r²SCAN+rVV10."}], "notes": ["With 3 OiPr, 1 of the surface's own O has changed site. That state's energy includes this, on which the methods can differ much.", "With 3 OiPr, the Zr atom has moved 6.6 Å from its place in the rebuilt surface.", "With 4 OiPr, 1 of the surface's own O has changed site. That state's energy includes this, on which the methods can differ much.", "With 4 OiPr, the Zr atom has moved 6.6 Å from its place in the rebuilt surface."], "states": {"about": "All of these are r²SCAN+rVV10's, unless a key names another method. An atom's number is its place in the cell, and a bonded neighbour is any atom within about 1.3 times the sum of the covalent radii. A slab's gap and edges are those of the whole thin slab at its k-points, surface states and underside included, so they aren't the material's own. Where a molecule has no bound empty level, its LUMO is a state of its box. The dipole is the whole cell's, and is positive where its positive end is on top. Numbers differ from state to state. Positions are those of the reacting atom, its ligands and their bonded neighbours, or of the atoms around a vacancy, with the vacuum along +z.", "each": [{"state": "the starting surface", "formula": "Zr₃₆O₄₈F₄₈", "other_starts_relaxed_by_dft_lie_higher_by_eV": [0.19, 0.33, 0.33, 0.37, 0.37, 0.43, 0.43, 0.85], "bonded_neighbours_Å": {"Zr112": "F128 1.89, F131 1.89, F95 1.90, F124 2.22, F130 2.22, F127 2.24"}, "bonds_that_tie_it_to_the_surface_Å": {"Zr112": [2.22, 2.22, 2.24]}, "bader_charges_e": {"Zr112": 2.82}, "gap_eV": {"r²SCAN+rVV10": 4.6, "HSE06-D3(BJ)": 5.74}, "band_edges_from_the_vacuum_eV": {"r²SCAN+rVV10": {"highest_filled": -9.79, "lowest_empty": -5.18}, "HSE06-D3(BJ)": {"highest_filled": -10.65, "lowest_empty": -4.91}}, "dipole_e_Å": -0.2, "positions_Å": "F95 0.27 -3.77 18.82; Zr112 -0.48 -2.16 18.16; F124 -1.20 -0.70 16.65; F127 0.88 -2.41 16.40; F128 -1.99 -1.82 19.26; F130 -1.85 -3.40 16.92; F131 0.73 -0.84 18.77"}, {"state": "the surface with 3 OiPr on its Zr atom and 3 F fewer", "formula": "Zr₃₆C₉H₂₁O₅₁F₄₅", "other_starts_relaxed_by_dft_lie_higher_by_eV": [0.4, 0.46, 0.55, 0.79, 0.82, 0.83, 1.58, 1.89, 2.01, 2.09, 2.18], "bonded_neighbours_Å": {"Zr111": "O152 1.89, O130 2.05, O141 2.08, O108 2.30, F126 2.08, F120 2.20"}, "bonds_that_tie_it_to_the_surface_Å": {"Zr111": [2.08, 2.2, 2.3]}, "ligands'_bonds_to_metal_atoms_Å": ["OiPr: O130–Zr111 2.05, O130–Zr113 2.22", "OiPr: O141–Zr103 2.21, O141–Zr111 2.08", "OiPr: O152–Zr111 1.89"], "rise_from_its_starting_place_Å": -0.86, "bader_charges_e": {"Zr111": 2.68, "O130": -1.21, "O141": -1.22, "O152": -1.19, "sum over the ligands": -1.73}, "gap_eV": {"r²SCAN+rVV10": 4.35, "HSE06-D3(BJ)": 5.44}, "dipole_e_Å": 1.39}, {"state": "the surface with 4 OiPr on its Zr atom and 4 F fewer", "formula": "Zr₃₆C₁₂H₂₈O₅₂F₄₄", "other_starts_relaxed_by_dft_lie_higher_by_eV": [0.25, 0.53, 0.53, 0.92, 2.07, 2.19, 2.3, 2.56], "bonded_neighbours_Å": {"Zr111": "O151 1.90, O129 2.09, O140 2.09, O162 2.23, O108 2.32, F126 2.08"}, "bonds_that_tie_it_to_the_surface_Å": {"Zr111": [2.08, 2.32]}, "ligands'_bonds_to_metal_atoms_Å": ["OiPr: O129–Zr111 2.09, O129–Zr113 2.20", "OiPr: O140–Zr103 2.22, O140–Zr111 2.09", "OiPr: O151–Zr111 1.90", "OiPr: O162–Zr106 2.12, O162–Zr111 2.23"], "rise_from_its_starting_place_Å": -0.79, "bader_charges_e": {"Zr111": 2.68, "O129": -1.21, "O140": -1.22, "O151": -1.21, "O162": -1.22, "sum over the ligands": -2.38}, "gap_eV": {"r²SCAN+rVV10": 4.06, "HSE06-D3(BJ)": 5.19}, "band_edges_from_the_vacuum_eV": {"r²SCAN+rVV10": {"highest_filled": -6.79, "lowest_empty": -2.74}, "HSE06-D3(BJ)": {"highest_filled": -7.65, "lowest_empty": -2.46}}, "dipole_e_Å": 1.59, "positions_Å": "Zr103 -7.39 3.43 14.72; Zr106 -4.30 2.05 14.60; O108 -6.21 1.54 15.09; Zr111 -5.78 1.69 17.37; Zr113 -7.65 -0.22 15.05; F126 -4.33 0.51 16.44; O129 -7.24 0.22 17.16; C130 -7.72 -0.89 18.01; C131 -8.80 -0.38 18.94; C132 -6.56 -1.53 18.74; H133 -8.15 -1.64 17.34; H134 -9.23 -1.22 19.49; H135 -8.37 0.32 19.66; H136 -9.59 0.11 18.38; H137 -6.11 -0.82 19.44; H138 -6.92 -2.39 19.31; H139 -5.79 -1.89 18.05; O140 -7.00 3.31 16.90; C141 -7.71 4.17 17.88; C142 -8.73 3.32 18.60; C143 -6.71 4.85 18.78; H144 -8.22 4.92 17.29; H145 -8.25 2.55 19.21; H146 -9.42 2.85 17.90; H147 -9.32 3.96 19.27; H148 -6.17 4.13 19.40; H149 -7.25 5.54 19.44; H150 -6.00 5.44 18.21; O151 -5.45 1.71 19.24; C152 -5.06 1.80 20.61; C153 -6.29 1.94 21.48; C154 -4.21 0.61 21.00; H155 -4.45 2.72 20.69; H156 -6.89 2.80 21.20; H157 -6.91 1.04 21.40; H158 -6.00 2.05 22.53; H159 -4.81 -0.30 21.04; H160 -3.39 0.45 20.30; H161 -3.79 0.77 22.00; O162 -4.16 2.97 16.51; C163 -2.93 3.36 17.22; C164 -3.23 4.56 18.09; C165 -2.34 2.23 18.04; H166 -2.21 3.63 16.44; H167 -3.73 5.36 17.55; H168 -3.84 4.27 18.94; H169 -2.28 4.97 18.47; H170 -2.17 1.32 17.48; H171 -1.37 2.57 18.42; H172 -2.97 2.01 18.90"}, {"state": "iPrOH", "formula": "C₃H₈O", "bonded_neighbours_Å": {"H1": "O2 0.96"}, "bader_charges_e": {"H1": 0.55, "O2": -1.11}}, {"state": "HF", "formula": "HF", "bonded_neighbours_Å": {"H1": "F2 0.92"}, "bader_charges_e": {"H1": 0.72, "F2": -0.72}}, {"state": "the surface without its Zr atom and 4 F", "formula": "Zr₃₅O₄₈F₄₄", "other_starts_relaxed_by_dft_lie_higher_by_eV": [0.06, 0.09, 0.1, 0.12, 0.15, 1.17, 1.21, 1.3, 1.33, 1.37], "bonded_neighbours_Å": {"F123": "Zr105 1.89", "F126": "Zr111 1.89", "F121": "Zr102 1.89", "Zr105": "F123 1.89, F99 2.23, O92 2.12, O109 2.15, O89 2.19, O86 2.23, O79 2.25", "F124": "Zr106 1.90", "Zr112": "F127 1.88, F117 2.12, F100 2.24, F114 2.41, O85 2.06, O109 2.15, O89 2.16", "Zr106": "F124 1.90, F119 2.19, O88 2.11, O108 2.13, O85 2.16, O91 2.25, O80 2.30"}, "gap_eV": {"r²SCAN+rVV10": 4.55, "HSE06-D3(BJ)": 5.69}, "dipole_e_Å": 0.01, "positions_Å": "Zr105 8.45 9.46 14.56; Zr106 14.61 13.20 14.60; Zr112 11.37 10.92 15.24; F121 5.50 10.90 16.69; F123 8.24 9.57 16.44; F124 14.81 12.93 16.47; F126 4.81 7.33 17.01"}, {"state": "Zr(OiPr)₄", "formula": "ZrC₁₂H₂₈O₄", "bonded_neighbours_Å": {"Zr1": "O24 1.93, O13 1.93, O2 1.94, O35 1.94"}, "bader_charges_e": {"Zr1": 2.62, "O2": -1.26, "O13": -1.26, "O24": -1.26, "O35": -1.26}, "homo_lumo_gap_eV": {"r²SCAN+rVV10": 5.93, "HSE06-D3(BJ)": 6.42}, "positions_Å": "Zr1 9.66 11.12 10.21; O2 9.12 9.62 9.11; C3 8.98 8.50 8.28; C4 9.51 7.27 8.99; C5 9.69 8.75 6.96; H6 7.91 8.36 8.09; H7 9.00 7.13 9.95; H8 10.58 7.38 9.19; H9 9.37 6.37 8.39; H10 10.76 8.88 7.13; H11 9.30 9.65 6.48; H12 9.55 7.90 6.28; O13 10.58 12.43 9.12; C14 11.28 13.49 8.52; C15 10.56 14.80 8.78; C16 12.71 13.51 9.04; H17 11.30 13.30 7.44; H18 10.53 14.99 9.86; H19 11.07 15.63 8.29; H20 9.54 14.75 8.41; H21 13.20 12.55 8.85; H22 13.29 14.29 8.56; H23 12.71 13.68 10.12; O24 10.87 10.52 11.60; C25 11.89 10.03 12.43; C26 13.03 11.04 12.48; C27 12.36 8.67 11.92; H28 11.48 9.91 13.44; H29 13.45 11.17 11.48; H30 12.66 12.00 12.83; H31 13.82 10.70 13.15; H32 11.52 7.98 11.88; H33 13.12 8.25 12.58; H34 12.78 8.77 10.92; O35 8.10 11.94 11.03; C36 7.13 12.68 11.73; C37 7.07 12.21 13.17; C38 7.45 14.16 11.62; H39 6.16 12.49 11.25; H40 6.30 12.74 13.73; H41 8.04 12.38 13.66; H42 6.86 11.14 13.22; H43 8.41 14.37 12.10; H44 6.68 14.76 12.11; H45 7.52 14.46 10.58"}, {"state": "ZrF₄", "formula": "ZrF₄", "bonded_neighbours_Å": {"Zr1": "F5 1.90, F3 1.90, F2 1.90, F4 1.90"}, "bader_charges_e": {"Zr1": 2.75, "F5": -0.69}}]}, "notes_on_the_results": {"doubts": ["In the surface with 3 OiPr on its Zr atom and 3 F fewer, 3 atoms that lay over 6 Å from the site have moved by over 0.9 Å, so its energy includes a wider rearrangement, and may depend on the cell.", "In the surface with 4 OiPr on its Zr atom and 4 F fewer, 3 atoms that lay over 6 Å from the site have moved by over 0.9 Å, so its energy includes a wider rearrangement, and may depend on the cell."]}, "run_times": ["r²SCAN+rVV10 relaxation in our DFT code, with the learned potential PET-MAD choosing the steps, 70 runs (127 to 172 atoms): 41 to 539 s each on 16 vCPUs (AMD EPYC, AMD EPYC 9755, Intel Xeon).", "r²SCAN+rVV10 single point in our DFT code, with a search for lower electronic states, 70 runs (127 to 172 atoms): 79 to 363 s each on 16 vCPUs (AMD EPYC, AMD EPYC 9755, Intel Xeon, Intel Xeon 6975P-C, Intel Xeon Platinum 8259CL, Intel Xeon Platinum 8488C).", "search for low forms with the learned potential PET-MAD and D3(BJ), 18 runs (127 to 172 atoms): 950 to 7,579 s each on 16 vCPUs (AMD EPYC, Intel Xeon).", "search for low forms with the learned potential PET-MAD and D3(BJ), 2 runs (132 atoms): 2,909 to 4,368 s each on 32 vCPUs (AMD EPYC, Intel Xeon).", "rev-vdW-DF2 single point in our DFT code, with a search for lower electronic states, 5 runs (127 to 172 atoms): 92 to 168 s each on 16 vCPUs (AMD EPYC 9755).", "RPBE single point in our DFT code, with a search for lower electronic states, 5 runs (127 to 172 atoms): 79 to 153 s each on 16 vCPUs (AMD EPYC 9755).", "HSE06-D3(BJ) single point in our DFT code, with a search for lower electronic states, 5 runs (127 to 172 atoms): 18 to 30 s each on one H100.", "ωB97M-V single point in our DFT code, with a search for lower electronic states, 5 runs (127 to 172 atoms): 46 to 76 s each on one H100.", "search for a molecule's low forms with the learned potential OrbMol-v2, 4 runs (2 to 45 atoms): 13 to 160 s each on 8 vCPUs (AMD EPYC, Intel Xeon).", "r²SCAN+rVV10 relaxation of a molecule in our DFT code, with the learned potential OrbMol-v2 choosing the steps, 4 runs (2 to 45 atoms): 12 to 107 s each on 16 vCPUs (AMD EPYC).", "r²SCAN+rVV10 single point of a molecule in our DFT code, with a search for lower electronic states, 3 runs (2 to 12 atoms): 32 to 44 s each on 8 vCPUs (AMD EPYC).", "rev-vdW-DF2 single point of a molecule in our DFT code, with a search for lower electronic states, 3 runs (2 to 12 atoms): 18 to 24 s each on 8 vCPUs (AMD EPYC).", "RPBE single point of a molecule in our DFT code, with a search for lower electronic states, 3 runs (2 to 12 atoms): 9 to 14 s each on 8 vCPUs (AMD EPYC).", "HSE06-D3(BJ) single point of a molecule in our DFT code, with a search for lower electronic states, 2 runs (2 to 12 atoms): 19 to 32 s each on 8 vCPUs (AMD EPYC).", "a run of our DFT code that needed more memory (12 atoms): 41 s on 8 vCPUs (AMD EPYC).", "ωB97M-V single point of a molecule in our DFT code, with a search for lower electronic states, 2 runs (5 to 12 atoms): 14 to 16 s each on one H200.", "ωB97M-V single point of a molecule in our DFT code, with a search for lower electronic states (2 atoms): 66 s on 8 vCPUs (AMD EPYC).", "r²SCAN+rVV10 single point of a molecule in our DFT code, with a search for lower electronic states (45 atoms): 154 s on 16 vCPUs (Intel Xeon).", "rev-vdW-DF2 single point of a molecule in our DFT code, with a search for lower electronic states (45 atoms): 104 s on 16 vCPUs (Intel Xeon).", "RPBE single point of a molecule in our DFT code, with a search for lower electronic states (45 atoms): 48 s on 16 vCPUs (Intel Xeon).", "HSE06-D3(BJ) single point of a molecule in our DFT code, with a search for lower electronic states (45 atoms): 472 s on 16 vCPUs (Intel Xeon).", "a run of our DFT code that needed more memory (45 atoms): 281 s on 16 vCPUs (Intel Xeon 6975P-C).", "ωB97M-V single point of a molecule in our DFT code, with a search for lower electronic states (45 atoms): 44 s on one H100.", "HSE06-D3(BJ) single point of a molecule in our DFT code, with a search for lower electronic states (5 atoms): 12 s on one H200."]}